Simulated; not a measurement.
{"formula": "YMn2AlC", "space_group": "Cmcm", "property": "relaxed structure and formation energy", "method": {"name": "r²SCAN", "program": "dft", "known_error": "On magnetic metals in our tests, it missed measured formation enthalpies by 0.08 eV per atom and volumes by 2% on average. Its competing phases and elements may have used any of our builds. Put on one zero, their energies agreed within 0.13 meV per atom in nine of ten, but about one magnetic run in fifty ended in another state."}, "notes": ["A learned potential took the relaxation's first steps, and DFT finished it. No distortion of lower symmetry was looked for, except any that an order of spins or orbitals brings, so the crystal may be unstable against one.", "The hull is built from a list of measured and predicted phases of these elements, in the same method. Most of those were relaxed by a learned potential and then loosely by DFT, which in a few left the potential's cell as it was.", "In our tests the cohesive energies of 22 transition metals missed by 0.4 eV per atom on average, and a compound carries its elements' errors in proportion.", "The states at the Fermi level are averaged over about 0.1 eV.", "Our list of phases has no other structure of this formula, so none was compared.", "r²SCAN can give a metal moments that are too large, or that the real one lacks, and can choose the wrong order."], "structure": {"cell": {"a": 3.842, "b": 10.968, "c": 7.275}, "sites": [["Y", "4c", 0, 0.456, 0.25], ["Mn", "8f", 0, 0.1642, 0.0617], ["Al", "4c", 0, 0.7364, 0.25], ["C", "4a", 0, 0, 0]], "relaxed_in": "r²SCAN", "before_relaxation": {"source": "a calculated one from the Alexandria database", "space_group": "Cmcm", "cell": {"a": 3.829, "b": 10.757, "c": 7.133}, "sites": [["Y", "4c", 0, 0.4594, 0.25], ["Mn", "8f", 0, 0.1646, 0.0663], ["Al", "4c", 0, 0.7387, 0.25], ["C", "4a", 0, 0, 0]]}}, "values": {"formation_energy_eV_per_atom": -0.274, "energy_above_hull_meV_per_atom": 75, "cohesive_energy_eV_per_atom": 4.63, "band_gap_eV": 0.0, "states_at_fermi_level_per_eV_per_atom": 0.32, "unenhanced_sommerfeld_coefficient_mJ_per_K2_per_mol_of_atoms": 0.76, "density_g_per_cm3": 5.15, "volume_Å3_per_atom": 15.33, "magnetic_order": "antiferromagnetic", "kind_of_order_is_decided_in_this_method": true, "net_moment_μB_per_formula_unit": 0.0, "dimensions_of_bonding": 3, "is_polar": false, "nearest_neighbours_Å": {"Mn–C": 1.86, "Mn–Al": 2.49, "Y–C": 2.69}, "neighbours": {"Y": "4 C at 2.69 Å, 3 Al (1 at 3.07 and 2 at 3.08 Å) and 8 Mn (4 at 3.25 and 4 at 3.28 Å)", "Mn": "1 C at 1.86 Å, 3 Al (2 at 2.49 and 1 at 2.52 Å), 3 Mn (1 at 2.74 and 2 at 2.83 Å) and 4 Y (2 at 3.25 and 2 at 3.28 Å)", "Al": "6 Mn (4 at 2.49 and 2 at 2.52 Å) and 3 Y (1 at 3.07 and 2 at 3.08 Å)", "C": "2 Mn at 1.86 Å (180° apart) and 4 Y at 2.69 Å [CMn₂Y₄ octahedron]"}, "shortest_distances_of_other_pairs_Å": {"Y–Y": 3.76, "Al–Al": 3.84}, "lowest_mixture_of_other_formulas": [{"formula": "Y12Mn5C15", "space_group": "P-62m", "share_of_atoms": 0.427, "formation_energy_eV_per_atom": -0.444, "structure_is_from": "the Materials Project"}, {"formula": "Mn3Al", "space_group": "I4/mmm", "share_of_atoms": 0.347, "formation_energy_eV_per_atom": -0.186, "structure_is_from": "our own calculations"}, {"formula": "Y2MnAl3", "space_group": "R-3m", "share_of_atoms": 0.12, "formation_energy_eV_per_atom": -0.507, "structure_is_from": "Alexandria"}, {"formula": "MnAl", "space_group": "P4/mmm", "share_of_atoms": 0.107, "formation_energy_eV_per_atom": -0.324, "structure_is_from": "the Materials Project"}], "energy_above_that_mixture_meV_per_atom": 75}, "notes_on_the_results": {"notes": ["Through its 4 C, Y shares edges with 4 Y, and corners with 4 Y (Y–C–Y 180°). That count leaves out Mn and Al.", "The formation energy is relative to hcp Y (ferromagnetic in r²SCAN, unlike the real metal; the moments lower that metal by about 40 meV per Y atom), antiferromagnetic δ-Mn (lower in r²SCAN than its usual form), fcc Al and graphite."]}, "run_times": {"relaxation_and_ground_state": ["The learned potential PET-OMat, first guess at the structure, which DFT may not use (10 atoms): 8 s on 4 vCPUs (AMD EPYC).", "r²SCAN single point, 8 runs (10 atoms): from 13 s to 56 s (both of those: 288 k-points, spin-polarised, light settings) on 4 vCPUs, summing to 3.5 min.", "r²SCAN single point, 15 runs (spin-polarised): from 8 s (10 atoms, 288 k-points, light settings) to 36 s (20 atoms, 144 k-points, light settings) on 16 vCPUs, summing to 3.7 min.", "r²SCAN relaxation, 4 runs (spin-polarised): from 11 s (20 atoms, 144 k-points, 4 steps) to 30 s (20 atoms, 120 k-points, 8 steps) on 16 vCPUs, summing to 86 s.", "r²SCAN single point with band energies (20 atoms, 300 k-points, bands at 165 k-points, spin-polarised): 22 s on 16 vCPUs (AMD EPYC).", "Together these used 1.7 vCPU-hours."]}}